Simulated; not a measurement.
{"property": "adsorption energy", "adsorbate": "F", "adsorbate_name": "fluorine atom", "adsorbate_formula": "F", "surface": "bare Au(111)", "series": ["Adsorption of single atoms on bare Au(111), changing the element", "Adsorption of the radicals CH3, NH2, OH and F on bare Au(111), changing the element", "Adsorption of F on the close-packed faces of bare metals, changing the metal"], "definition": "The energy of the slab with one adsorbate, less those of the relaxed clean slab and the free adsorbate, so that a negative one means binding. It has no zero-point, thermal or spin–orbit term.", "method": "Plane-wave PAW DFT, with a dipole correction and Gaussian smearing of 0.2 eV, extrapolated to none. r²SCAN+rVV10 relaxed the slabs at a cutoff of 570 eV with a shifted 2×2 mesh, and their energies are single points with a shifted 4×4 mesh. rev-vdW-DF2 and vdW-DF2 each relaxed the lowest structure and its references again, with no search of its own (so a looser form may be lower in it) and with the slab scaled to its own lattice, at 510 eV (570 for vdW-DF2). The free adsorbate is in a box, at Γ with 0.01 eV of smearing. The DFT code's cutoffs are the middle of a smooth edge, and its single points have its search for lower electronic states. The slab's runs have no spin, and that with the adsorbate was tested for a magnetic state.", "slab": "The slab was cut from the bulk crystal, with 4 atomic layers. The lowest 2 are held at the bulk's places. Its cell has 64 Au, and one adsorbate on one side, which is 0.86 per nm².", "search": "The learned potential PET-MAD with D3 and another learned potential proposed poses from 128 starts and 8 further moves. DFT took a few steps in 6 trials, and went on to relax 3. The search didn't look for reactions with the surface or for sites beneath it, which may lie lower. Starts were put in contact, so a barrier may lie between the gas and a structure here.", "known_errors": "Against 16 measured energies of NH₃ and small organic molecules on Cu, Ag, Au and Pt, r²SCAN+rVV10 failed our check. It missed them by 0.22 eV on average (31% of their mean), always binding too strongly, and changes between like cases by 0.22 eV (42%). The other methods' errors in the energies were 11% in rev-vdW-DF2, 34% in vdW-DF2 and 55% in RPBE (4 cases). None of those adsorbates had F. Against the RPA on its own structures, on Cu, Ru, Mo and TiN, r²SCAN+rVV10 bound molecules more strongly by 0.42 eV on average (44%, in 38 cases), and atoms and radicals by 0.45 eV (12%, in 17). rev-vdW-DF2 did so by 21% and 13%. In 70 random cases, two searches that were at least as thorough as this one differed by over 0.05 eV in five (by up to 1.2 eV, or about 50%), and in a sixth only one of them found a minimum with the molecule whole. So a lower structure is missed in a few per cent or more. In 25 cases, 1.3 to 2 times the area moved the energy by 0.02 eV on average (1%), and 0.19 at most. On ten metallic faces two more held layers moved CO's and O's energies by 0.06 eV on average (2%), and by 0.13 at most.", "notes": ["The slab lacks the real face's herringbone reconstruction."], "adsorption_energy_eV": {"r²SCAN+rVV10": -2.96, "rev-vdW-DF2": -3.05, "vdW-DF2": -3.14}, "agreement": "The 3 functionals agree on the sign. They span 0.18 eV, or 6% of r²SCAN+rVV10's value.", "the_same_from_half_of_F2_eV": {"r²SCAN+rVV10": -2.1, "rev-vdW-DF2": -1.87, "vdW-DF2": -2.23}, "in_r²SCAN+rVV10": {"geometry": {"about": "A bond here is a distance within 0.4 Å of the sum of two covalent radii, or 0.3 Å with H, and a partial one within about 0.7 Å.", "binding": "It is near enough to the surface's Au for a long or partial bond.", "bonds_to_the_surface": {"adsorbate F to surface Au": {"ang": [2.35], "bond_index_ICOBI": [0.11]}}, "height_of_its_lowest_F_over_the_outermost_Au_ang": 1.42, "largest_move_in_the_slab_but_for_H_ang": {"Au": 0.2}, "shortest_distance_to_its_periodic_images_ang": 11.6}, "parts_of_the_energy_eV": {"straining_the_slab": 0.22, "joining_the_two_in_those_shapes": -3.18}, "rVV10's_term_within_the_whole_eV": -0.11, "bader_charges_e": {"net_on_the_adsorbate's_atoms": -0.66, "at_its_closest_bonds_before_and_after": {"surface Au": [-0.03, 0.13]}}, "work_function_clean_and_covered_eV": [5.26, 5.49], "d_band_centre_of_the_clean_site_from_the_fermi_level_eV": {"Au": -3.66}, "moments_muB": {"free_adsorbate": 1.0, "clean_slab": 0.0, "slab_with_the_adsorbate": 0.0, "of_which_on_the_adsorbate_by_hirshfeld": 0.0}, "vibrations": {"about": "Harmonic and unscaled. The slab is fixed. Modes against the surface are rough, and those under 100 cm⁻¹ aren't listed.", "adsorbed_per_cm": [268, 136, 133], "change_of_zero_point_energy_on_adsorption_eV": 0.03}, "other_relaxed_structures": [{"binding": "It is near enough to the surface's Au for a long or partial bond.", "closest_bonds": ["adsorbate F to surface Au, 2.38 Å"], "energy_from_the_same_zero_eV": -2.86}], "structure": {"about": "In Å, from the slab's nearest atom, with z along the outward normal.", "cell_ang": [[11.597, 0.0, 0.0], [-5.799, 10.044, 0.0], [0.0, 0.0, 24.0]], "adsorbate": ["F -1.60 -0.93 1.44"], "nearest_atoms_of_the_slab": ["Au 0.00 0.00 0.00", "Au -1.61 -2.79 0.00", "Au -3.21 0.00 0.00", "Au -1.60 2.45 -0.01", "Au -4.53 -2.62 -0.01", "Au 1.33 -2.62 -0.01", "Au -1.59 0.72 -2.32", "Au -3.03 -1.77 -2.32", "Au -0.15 -1.77 -2.32", "Au 2.80 -0.10 0.03"]}}, "as_the_other_functionals_relaxed_it": {"rev-vdW-DF2": {"lattice_longer_by_percent": 0.8, "distance_from_its_F_to_Au_ang": 2.38}, "vdW-DF2": {"lattice_longer_by_percent": 6.2, "distance_from_its_F_to_Au_ang": 2.4}}, "orbital_levels_from_the_vacuum_eV": {"about": "An empty level within 1.2 eV of the vacuum is left out.", "r²SCAN+rVV10": {"free_adsorbate": {"highest_filled": -10.74, "lowest_empty": -8.07}}}, "runs_below": "They are those on the slab with its adsorbate, and any that ran out of memory. The references' had like inputs, and are left out with their warnings. The first steps were stopped after six on purpose, which the DFT code can call a failure.", "run_times": ["relaxations with a learned potential, and not DFT (65 atoms): 5 s on one shared H100.", "search for poses with the learned potential PET-MAD-S 1.6.0 and D3 (65 atoms): 549 s on 16 vCPUs (Intel Xeon).", "r²SCAN+rVV10 first steps from several poses in the DFT code, 2 runs (65 atoms): 385 to 693 s each on 8 vCPUs (AMD EPYC).", "r²SCAN+rVV10 relaxation (65 atoms): 360 s on 8 vCPUs (AMD EPYC).", "r²SCAN+rVV10 forces at displaced structures, for vibrations, in the DFT code (65 atoms): 610 s on 8 vCPUs (AMD EPYC).", "r²SCAN+rVV10 single point (65 atoms): 731 s on 32 vCPUs (AMD EPYC).", "r²SCAN+rVV10 single point (65 atoms): 288 s on 16 vCPUs (AMD EPYC).", "rev-vdW-DF2 relaxation (65 atoms): 103 s on 8 vCPUs (AMD EPYC).", "rev-vdW-DF2 single point (65 atoms): 93 s on 16 vCPUs (AMD EPYC).", "vdW-DF2 relaxation (65 atoms): 342 s on 8 vCPUs (AMD EPYC).", "vdW-DF2 single point (65 atoms): 98 s on 16 vCPUs (AMD EPYC)."]}